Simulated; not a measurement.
{"formula": "Y4Si7", "space_group": "C2/m", "property": "relaxed structure and formation energy", "method": {"name": "r²SCAN", "program": "dft", "known_error": "On alloys and other crystals with few anions or none in our tests, it missed measured formation enthalpies by 0.05 eV per atom and volumes by 1.5% on average. Its competing phases and elements may have used one too. Put on one zero, their energies agreed within 0.13 meV per atom in nine of ten, but about one magnetic run in fifty ended in another state."}, "notes": ["A learned potential took the relaxation's first steps, and DFT finished it. No distortion of lower symmetry was looked for, except any that an order of spins or orbitals brings, so the crystal may be unstable against one.", "The hull is built from a list of measured and predicted phases of these elements, in the same method. Most of those were relaxed by a learned potential and then loosely by DFT, which in a few left the potential's cell as it was.", "In our tests the cohesive energies of 22 transition metals missed by 0.4 eV per atom on average, and a compound carries its elements' errors in proportion.", "The states at the Fermi level are averaged over about 0.1 eV.", "A label such as Y1 counts that element's sites, in the structure's order.", "The formation energy is relative to hcp Y (ferromagnetic in r²SCAN, unlike the real metal; the moments lower it by about 40 meV per atom) and diamond Si."], "values": {"formation_energy_eV_per_atom": -0.634, "energy_above_hull_meV_per_atom": 68, "cohesive_energy_eV_per_atom": 5.1, "band_gap_eV": 0.0, "states_at_fermi_level_per_eV_per_atom": 0.44, "unenhanced_sommerfeld_coefficient_mJ_per_K2_per_mol_of_atoms": 1.04, "density_g_per_cm3": 4.15, "volume_Å3_per_atom": 20.09, "magnetic_order": "none", "dimensions_of_bonding": 3, "is_polar": false, "nearest_neighbours_Å": {"Si–Si": 2.33, "Y–Si": 2.94}, "neighbours": {"Y1 and Y2": "12 Si at 3.01 to 3.32 Å", "Y3": "9 Si at 2.94 to 3.25 Å", "Si1": "2 Si at 2.39 Å (105° apart) and 6 Y (4 at 2.94 to 2.95 and 2 at 3.30 to 3.32 Å)", "Si2": "2 Si at 2.35 and 2.44 Å (107° apart) and 6 Y (2 at 2.96, 2 at 3.00 and 2 at 3.25 Å)", "Si3, Si4 and Si5": "3 Si at 2.33 to 2.39 Å and 6 Y at 2.98 to 3.15 Å"}, "shortest_distances_of_other_pairs_Å": {"Y–Y": 3.87}, "lowest_mixture_of_other_formulas": [{"formula": "Y3Si5", "space_group": "P-62c", "share_of_atoms": 0.97, "formation_energy_eV_per_atom": -0.725, "structure_is_from": "our own calculations"}, {"formula": "Si", "share_of_atoms": 0.03}], "energy_above_that_mixture_meV_per_atom": 68}, "structure": {"cell": {"a": 8.174, "b": 7.944, "c": 13.617, "beta": 91.26}, "sites": [["Y", "4i", 0.1273, 0, 0.1279], ["Y", "4i", 0.3727, 0, 0.8734], ["Y", "8j", 0.1342, 0.2533, 0.372], ["Si", "4i", 0.1157, 0, 0.6814], ["Si", "4i", 0.3614, 0, 0.4652], ["Si", "4i", 0.3831, 0, 0.2933], ["Si", "8j", 0.1212, 0.2389, 0.7875], ["Si", "8j", 0.1236, 0.2511, 0.9588]], "relaxed_in": "r²SCAN", "before_relaxation": {"source": "a guess, made by putting other elements into another crystal's structure, and relaxing or resizing it with learned potentials", "space_group": "C2/m", "cell": {"a": 8.167, "b": 7.976, "c": 13.558, "beta": 91.15}, "sites": [["Y", "4i", 0.1273, 0, 0.1275], ["Y", "4i", 0.3731, 0, 0.8721], ["Y", "8j", 0.1329, 0.2507, 0.3751], ["Si", "4i", 0.1195, 0, 0.6796], ["Si", "4i", 0.3631, 0, 0.464], ["Si", "4i", 0.3837, 0, 0.2925], ["Si", "8j", 0.1213, 0.2373, 0.7871], ["Si", "8j", 0.1238, 0.2511, 0.9584]]}}, "notes_on_the_results": {"notes": ["Learned potentials relaxed some other structures of this formula and put them higher, and DFT didn't calculate them, so one may still be lower. The nearest is in space group Pmm2, and is estimated to lie about 15 meV per atom higher.", "The relaxed crystal is itself among the listed phases, one built by analogy with a form of Tb₄Si₇.", "No lower state came from starting with parallel or opposed spins."]}, "run_times": {"relaxation_and_ground_state": ["The learned potential PET-MAD, first guess at the structure, which DFT may not use (22 atoms): 11 s on 4 vCPUs (Intel Xeon).", "r²SCAN single point (22 atoms, 24 k-points, spin-polarised): 24 s on 4 vCPUs (AMD EPYC).", "r²SCAN single point, 15 runs: from 9 s (22 atoms, 72 k-points, light settings) to 20 s (22 atoms, 72 k-points, spin-polarised, light settings) on 16 vCPUs (AMD EPYC), summing to 3.5 min.", "r²SCAN relaxation, 2 runs (22 atoms, 6 steps): 21 s (100 k-points) and 36 s (200 k-points) on 16 vCPUs (AMD EPYC).", "r²SCAN single point with band energies (22 atoms, 100 k-points, bands at 168 k-points): 36 s on 16 vCPUs (AMD EPYC).", "Together these used 83 vCPU-minutes."]}}